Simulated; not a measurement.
{"formula": "In6GaSn", "space_group": "P-1", "property": "electric field gradients and quadrupole couplings", "method": {"name": "r²SCAN", "program": "dft", "known_error": "In our tests on 74 crystals, 83 quadrupole couplings of various elements lay typically 10% from the measured ones, and within 25% four times in five, though small ones can be far off."}, "notes": ["The gradients are for atoms at rest. Vzz is the tensor's principal value of largest size. A coupling is the size of eQVzz/h, for the isotope's tabulated quadrupole moment Q (Stone, IAEA, INDC(NDS)-0833, 2021). A site's number counts its element's sites in the structure's order.", "Spin–orbit coupling is left out, which can move the gradients at and beside In and Sn. In our tests it moved some heavy elements' by next to nothing, and Bi's in Bi₂Se₃ by over half.", "The remaining notes are on the crystal's structure and ground state.", "r²SCAN puts grey tin, the reference for Sn, about 0.1 eV per atom too far below white tin, the metal (against the real difference in Mehl et al., arXiv:2010.07168). So a metal's formation energy can be about 0.1 eV too high for each Sn atom, as our fit to measured intermetallics also finds, with a wide scatter. That changes its energy above the hull only where elemental Sn is a competing phase."], "caution": "Some of these results are doubtful; see the notes after them.", "structure": {"cell": {"a": 4.433, "b": 5.45, "c": 8.804, "alpha": 98.77, "beta": 93.87, "gamma": 98.04}, "sites": [["In", "2i", 0.2391, 0.506, 0.8808], ["In", "2i", 0.2547, 0.4972, 0.3729], ["In", "2i", 0.5015, 1.0076, 0.7669], ["Ga", "1a", 0, 0, 0], ["Sn", "1b", 0, 0, 0.5]], "relaxed_in": "r²SCAN", "starting_structure": "a calculated one from the Alexandria database"}, "values": {"sites": {"In1": {"Vzz_1e21_V_per_m2": -7.91, "asymmetry": 0.76, "isotope": "115In", "quadrupole_coupling_size_MHz": 148, "highest_NQR_line_MHz": 23.4}, "In2": {"Vzz_1e21_V_per_m2": -8.8, "asymmetry": 0.25, "isotope": "115In", "quadrupole_coupling_size_MHz": 164, "highest_NQR_line_MHz": 27.2}, "In3": {"Vzz_1e21_V_per_m2": -7.56, "asymmetry": 0.44, "isotope": "115In", "quadrupole_coupling_size_MHz": 141, "highest_NQR_line_MHz": 23.2}, "Ga": {"Vzz_1e21_V_per_m2": -5.06, "asymmetry": 0.54, "Vzz_axis": "at 24° to its shortest bond (to In)", "isotope": "69Ga", "quadrupole_coupling_size_MHz": 20.9, "highest_NQR_line_MHz": 11.0}, "Sn": {"Vzz_1e21_V_per_m2": -9.75, "asymmetry": 0.33}}}, "ground_state": {"method": "r²SCAN", "program": "dft", "energy_above_hull_meV_per_atom": 42, "magnetic_order": "none"}, "notes_on_the_results": {"notes": ["By Löwdin's projections, Ga's p orbital along the axis of Vzz holds 0.69 electrons, and the two across it 0.56 each on average. These counts move charge from anions to cations, so they compare only between sites with like neighbours, and to about 0.03 electron. In our tests an imbalance of under 0.2 electron followed the gradient poorly.", "At In1, In2, In3 and Sn, a coarser mesh of k-points may change the gradient by up to a quarter, or by 0.04 × 10²¹ V/m² where it is small."]}, "run_times": {"this_property": ["r²SCAN single point with electric field gradients, 2 runs (8 atoms): 30 s (960 k-points) and 62 s (2,080 k-points) on 16 vCPUs (AMD EPYC).", "r²SCAN single point (8 atoms, 462 k-points): 22 s on 16 vCPUs (AMD EPYC).", "Together these used 30 vCPU-minutes."]}}